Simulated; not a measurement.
{"formula": "AuSbO3", "space_group": "C2/m", "property": "a calculation that gave no result", "of": {"calculation": "the study of a defect in HSE06", "settings": {"put": "Er", "on": "Sb"}}, "method": {"name": "the study of a defect in HSE06, for the crystal as relaxed in r²SCAN", "program": "VASP 6.6.1"}, "caution": "The crystal's structure or ground state is in some doubt; see the notes after the results.", "structure": {"cell": {"a": 5.394, "b": 9.218, "c": 6.471, "beta": 105.76}, "sites": [["Au", "4g", 0, 0.1813, 0], ["Sb", "4h", 0, 0.34, 0.5], ["O", "4i", 0.4458, 0, 0.6832], ["O", "8j", 0.1294, 0.1893, 0.329]], "relaxed_in": "r²SCAN", "starting_structure": "a calculated one from the Open Quantum Materials Database"}, "ground_state": {"method": "r²SCAN", "program": "our DFT code", "energy_above_hull_meV_per_atom": 40, "magnetic_order": "none"}, "notes_on_the_results": {"notes": ["Not enough of the hybrid's runs finished soundly to give an energy.", "The remaining notes are on the crystal's structure and ground state.", "The ground state's bands, in r²SCAN, touch or overlap only slightly, and that functional can close a real gap."]}, "run_times": {"this_calculation": ["Our DFT code, r²SCAN single point, 2 runs (10 atoms): 5 s (63 k-points) and 9 s (245 k-points) on 4 vCPUs.", "Our DFT code, r²SCAN single point with band energies, 5 runs (10 atoms): from 8 s (180 k-points, bands at 27 k-points) to 2.7 min (180 k-points, bands at 1,373 k-points) on 4 vCPUs, summing to 3.4 min.", "Our DFT code, HSE06 single point with band energies, 2 runs (10 atoms, 100 k-points): 52 s (bands at 4 k-points) and 2.2 min (bands at 5 k-points) on 16 vCPUs.", "Our DFT code, r²SCAN DFPT permittivity and Born charges with their ground state (10 atoms, 48 k-points): 2.4 min on 4 vCPUs (AMD EPYC 9R45).", "Our DFT code, HSE06 DFPT permittivity and Born charges with their ground state (10 atoms, 48 k-points): 12 min on 16 vCPUs (AMD EPYC).", "Our DFT code, r²SCAN DFPT Γ-point phonons with their ground state (10 atoms, 48 k-points): 20 s on 16 vCPUs (AMD EPYC).", "pydefect, finite-size charge corrections, 11 runs: 2 to 3 s each on 4 vCPUs, summing to 28 s."]}}